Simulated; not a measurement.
{"formula": "TlTcF6", "space_group": "R-3m", "property": "refractive index and optical absorption", "method": {"name": "r²SCAN by independent particles, moved to HSE06's gap, without excitons, local fields, phonons or spin–orbit coupling", "program": "dft", "known_error": "We have no test on magnets, and in our tests on 54 other crystals with direct gaps over 1.2 eV, it missed the refractive index measured below the gap by 3% on average."}, "notes": ["Spin–orbit coupling, which is left out, may change the gap and this spectrum.", "The onsets share the error of HSE06's gap. In our one test on a magnet of a 4d or 5d metal HSE06's gap was about 2 eV wider than the measured one, and in 44 magnetic insulators of 3d metals it missed by 0.7 eV on average.", "Coordinates of k are in the reciprocal axes of the conventional cell.", "The remaining notes are on the crystal's structure and ground state.", "r²SCAN can choose the wrong magnetic order, or give one to a crystal that really has none."], "caution": "Some of these results are doubtful; see the notes after them.", "values": {"refractive_index_at_long_wavelengths": 1.84, "electronic_permittivity": 3.38, "refractive_index_at_589_nm": 1.82, "refractive_index_at_589_nm_by_polarisation": {"across c": 1.87, "along c": 1.73}, "birefringence_at_long_wavelengths": 0.15, "birefringence_at_589_nm": 0.144, "abbe_number": null, "onset_of_direct_absorption_at_1_per_μm_eV": 1.91, "onset_above_band_gap_eV": 0.09, "onset_of_direct_absorption_at_10_per_μm_eV": 2.05, "direct_absorption_at_589_nm_per_μm": 12, "efficiency_of_an_ideal_solar_cell_0.5_μm_thick_by_direct_absorption_percent": 16.2}, "structure": {"cell": {"a": 7.668, "c": 7.539}, "sites": [["Tl", "3a", 0, 0, 0], ["Tc", "3b", 0, 0, 0.5], ["F", "18h", 0.1127, 0.8873, 0.6509]], "relaxed_in": "r²SCAN", "starting_structure": "a guess, made by putting other elements into another crystal's structure, and relaxing or resizing it with learned potentials"}, "ground_state": {"method": "r²SCAN", "program": "dft", "energy_above_hull_meV_per_atom": 0, "magnetic_order": "ferromagnetic", "kind_of_order_is_decided_in_this_method": false}, "notes_on_the_results": {"notes": ["Every transition is moved up by 1.65 eV, which makes the least direct gap 1.91 eV, as in HSE06. The band gap in HSE06 is 1.82 eV, and without phonons nothing is absorbed between the two.", "The transition across r²SCAN's least direct gap, at the zone-boundary point k = (0, 1, 0.5), is forbidden or nearly so: its Kane energy 2|p|²/m is under 0.01 eV. No transition at that point up to 3.0 eV higher has a mean Kane energy of 1 eV.", "The polarisations' onsets lie close together: their spread, from where one reaches 1 per μm to where all do, is 0.03 eV.", "Up to 9 eV, the mean ε₂, smoothed by 0.1 eV, has 7 peaks, of which the lowest in energy and the most prominent are 1.5 at 2.1 eV, 2.4 at 3.4 eV, 1.9 at 5.8 eV and 2.9 at 7.5 eV.", "Light of 589 nm lies above the direct gap, so the index there is the real part of a complex one, which we haven't tested and which can change fast with the wavelength. The mean index doesn't rise from 656 nm to 486, where it is 2.17 and 1.82, so it has no Abbe number.", "Sunlight (AM1.5G) offers 19.1 mA/cm² above the band gap of 1.82 eV, of which a film 500 nm thick on a mirror, with no reflection at its front, absorbs 11.7 by direct transitions. With only the radiative loss of a perfect absorber with that gap, a film's efficiency would be 16.2%. That is as uncertain as the absorption near the edge.", "The shift exceeds the gap that it corrects, so the strength of the absorption near the edge is uncertain. Where that absorption is strong, the index is uncertain too, even at long wavelengths. In a magnet one shift for all transitions is crude, and those within an ion's own shell, which colour many such crystals, are missing. With Tl, spin–orbit coupling could lower the edge by anything from almost nothing to about 1.2 eV, and no value from this spectrum is corrected for that. If p, d or f levels of Tl form a band edge, spin–orbit coupling mixes them, which can brighten a weak or forbidden transition, though not one that parity forbids.", "The remaining notes are on the crystal's structure and ground state.", "Learned potentials relaxed some other structures of this formula and put them higher, and DFT didn't calculate them, so one may still be lower.", "The magnetic order is undecided, since the lowest states are too close to rank with confidence.", "The gap depends on the order: in r²SCAN and on the same k-points, another state, with opposed spins and no net moment, has a gap that is 0.16 eV wider.", "Without a U, the gap in r²SCAN of a compound with moments on an open d shell can be several times too narrow."]}, "run_times": {"this_property": ["HSE06 single point with band energies (8 atoms, 54 k-points, bands at 2 k-points, spin-polarised): 33 s on 16 vCPUs (Intel Xeon).", "r²SCAN single point with independent-particle optics (8 atoms, 432 k-points, 68 bands, k·p interpolation between the k-points, spin-polarised): 76 s on 4 vCPUs (Intel Xeon).", "r²SCAN single point with independent-particle optics (8 atoms, 432 k-points, 1 k-point for the optics, 16 empty bands, spin-polarised): 1.8 min on 4 vCPUs (Intel Xeon).", "Together these used 21 vCPU-minutes."]}}